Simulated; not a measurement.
{"formula": "Zn(NH3)CO3", "space_group": "Pna2_1", "property": "spin–orbit splittings at the band edges", "method": {"name": "r²SCAN with spin–orbit coupling", "program": "dft", "known_error": "In our tests on 11 semiconductors with no atom heavier than tellurium, r²SCAN's split-off energies were typically 5% under the measured ones (in Carrier and Wei, arXiv:cond-mat/0403409), while its gaps are usually too narrow, and its spin splittings have had only one test against measurement (Sakano et al., arXiv:1205.3005)."}, "notes": ["The bands, and so the gap, were made self-consistent with spin–orbit coupling, with no atom moved.", "The remaining notes are on the crystal's structure and ground state.", "The gap in r²SCAN+rVV10 is typically 20 to 30% too narrow, by our tests."], "values": {"r²SCAN_gap_without_the_coupling_eV": 4.42, "r²SCAN_gap_with_the_coupling_eV": 4.42, "valence_top_at": "Γ", "conduction_bottom_at": "Γ", "valence_spin_splitting_meV": 0, "valence_spin_splitting_coefficient_α_eV_Å": "under 0.05", "conduction_spin_splitting_meV": 0, "conduction_spin_splitting_coefficient_α_eV_Å": "under 0.05"}, "structure": {"cell": {"a": 9.197, "b": 7.544, "c": 5.256}, "sites": [["Zn", "4a", 0.1426, 0.1825, 0], ["C", "4a", 0.122, 0.8616, 0.2578], ["O", "4a", 0.0148, 0.1065, 0.7241], ["O", "4a", 0.1606, 0.7188, 0.3731], ["O", "4a", 0.218, 0.9687, 0.1745], ["N", "4a", 0.0607, 0.3455, 0.2605], ["H", "4a", 0.0446, 0.6304, 0.7112], ["H", "4a", 0.0612, 0.2818, 0.4321], ["H", "4a", 0.11, 0.4654, 0.2861]], "relaxed_in": "r²SCAN+rVV10", "starting_structure": "a calculated one from the Materials Project"}, "ground_state": {"method": "r²SCAN+rVV10", "program": "dft", "energy_above_hull_meV_per_atom": 3, "magnetic_order": "none"}, "notes_on_the_results": {"notes": ["Without the coupling, neither edge is a threefold level that lies clear of the other bands, so no split-off energy is given.", "Spins at the valence edge: the band's two branches lie within 1 meV of each other. Near Γ they have no splitting that is linear in k, or one with a coefficient under 0.05 eV Å. The fit gives about 0.009, which is too small to be resolved here.", "Spins at the conduction edge: the band's two branches lie within 1 meV of each other. Near Γ they have no splitting that is linear in k, or one with a coefficient under 0.05 eV Å."]}, "run_times": {"this_property": ["r²SCAN single point (36 atoms, 45 k-points): 16 s on 4 vCPUs (AMD EPYC).", "r²SCAN single point (36 atoms, 120 k-points): 16 s on 16 vCPUs (AMD EPYC).", "r²SCAN single point with band energies (36 atoms, 45 k-points, bands at 54 k-points): 19 s on 16 vCPUs (AMD EPYC).", "r²SCAN single point with band energies (36 atoms, 45 k-points, bands at 4 k-points): 25 s on 4 vCPUs (AMD EPYC).", "r²SCAN+SOC single point with band energies (36 atoms, 45 k-points, with a search for the band edges over many further k-points): 1.8 min on 16 vCPUs (AMD EPYC).", "Together these used 41 vCPU-minutes."]}}